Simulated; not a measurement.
{"formula": "TiCoSn", "space_group": "Pnma", "property": "plasma frequency and Fermi velocity", "method": {"name": "r²SCAN", "program": "The DFT code and BoltzTraP2 26.3.1", "known_error": "In our tests on 28 metals, its plasma frequencies missed the measured ones by 13% in the median and were mostly too high, most of all in the magnets Fe and FeSn, at 1.7 and 2.6 times the measured."}, "notes": ["BoltzTraP2 interpolated the bands from 300 irreducible k-points. The sums over the Fermi surface are at 300 K, without spin–orbit coupling. The plasma frequency is Drude's, unscreened. All electrons are taken to have one mean free path λ, which isn't calculated. Correlations that make electrons heavier are left out.", "These are the figures of the magnetic order that is given, and can change much with that order.", "The remaining notes are on the crystal's structure and ground state.", "r²SCAN puts the magnetic metals Cr, Fe and Co too low in energy beside many of their compounds, so one that has been made can seem unstable, most of all where that element is among its competing phases.", "r²SCAN can give a metal moments that are too large, or that the real one lacks, and can choose the wrong order."], "caution": "The crystal's structure or ground state is in some doubt; see the notes after the results.", "values": {"plasma_frequency_eV": 2.06, "rms_fermi_velocity_1e5_m_per_s": 2.4, "resistivity_times_mean_free_path_1e-16_ohm_m2": 30.4, "lowest_plasma_frequency_eV": 1.96, "highest_plasma_frequency_eV": 2.13, "resistivity_times_mean_free_path_along_best_axis_1e-16_ohm_m2": 28.2, "resistivity_times_mean_free_path_along_worst_axis_1e-16_ohm_m2": 35.0}, "structure": {"cell": {"a": 6.384, "b": 4.248, "c": 7.348}, "sites": [["Ti", "4c", 0.0001, 0.25, 0.2499], ["Co", "4c", 0.1372, 0.25, 0.5721], ["Sn", "4c", 0.233, 0.25, 0.9121]], "relaxed_in": "r²SCAN", "starting_structure": "a guess, made by putting other elements into a known structure and scaling its cell"}, "ground_state": {"method": "r²SCAN", "program": "dft", "energy_above_hull_meV_per_atom": 122, "magnetic_order": "antiferromagnetic"}, "notes_on_the_results": {"notes": ["The plasma frequency is 2.13 eV along c, 2.08 along b and 1.96 along a, with a root mean square of 2.06. On their own k-mesh, these sums have 0.47 states per eV and atom at the Fermi level.", "The resistivity times λ is 28.2 × 10⁻¹⁶ Ω m² along c, 29.0 along b and 35.0 along a, with a harmonic mean of 30.4.", "The remaining notes are on the crystal's structure and ground state.", "The crystal's relaxation moved far from the starting structure.", "Another structure of this formula, one from the Materials Project in space group F-43m, lies 33 meV per atom below the crystal."]}, "run_times": {"this_property": ["r²SCAN single point with band energies, 3 runs (12 atoms, 432 k-points, spin-polarised): from 33 s (bands at 300 k-points) to 52 s (bands at 320 k-points) on 16 vCPUs (AMD EPYC), summing to 2.0 min.", "BoltzTraP2, band interpolation and Boltzmann transport, 2 runs (12 atoms, 12 bands): 4 s (117 irreducible k-points) and 4 s (300 irreducible k-points) on 4 vCPUs (AMD EPYC).", "Together these used 33 vCPU-minutes."]}}